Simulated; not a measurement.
{"formula": "BaCu2Ge2", "space_group": "I4/mmm", "property": "electric field gradients and quadrupole couplings", "method": {"name": "r²SCAN", "program": "dft", "known_error": "In our tests on 74 crystals, 83 quadrupole couplings of various elements lay typically 10% from the measured ones, and within 25% four times in five, though small ones can be far off."}, "notes": ["The gradients are for atoms at rest. Vzz is the tensor's principal value of largest size. A coupling is the size of eQVzz/h, for the isotope's tabulated quadrupole moment Q (Stone, IAEA, INDC(NDS)-0833, 2021)."], "caution": "Some of these results are doubtful; see the notes after them.", "structure": {"cell": {"a": 4.38, "c": 10.464}, "sites": [["Ba", "2a", 0, 0, 0], ["Cu", "4d", 0, 0.5, 0.25], ["Ge", "4e", 0, 0, 0.3653]], "relaxed_in": "r²SCAN", "starting_structure": "a calculated one from the Open Quantum Materials Database"}, "values": {"sites": {"Ba": {"Vzz_1e21_V_per_m2": 0.79, "asymmetry": 0.0, "isotope": "137Ba", "quadrupole_coupling_size_MHz": 4.49, "highest_NQR_line_MHz": 2.25}, "Cu": {"Vzz_1e21_V_per_m2": 0.2, "asymmetry": 0.0, "Vzz_axis": "along c", "isotope": "63Cu", "quadrupole_coupling_size_MHz": 1.07, "highest_NQR_line_MHz": 0.533}, "Ge": {"Vzz_1e21_V_per_m2": 9.85, "asymmetry": 0.0, "isotope": "73Ge", "quadrupole_coupling_size_MHz": 46.7, "highest_NQR_line_MHz": 7.78}}}, "ground_state": {"method": "r²SCAN", "program": "dft", "energy_above_hull_meV_per_atom": 37, "magnetic_order": "none"}, "notes_on_the_results": {"notes": ["At Cu, a coarser mesh of k-points changes the gradient by 12%.", "By Löwdin's projections, Cu's d orbitals hold 9.70 electrons, and dxy + dx²−y² − (dxz + dyz)/2 − dz² is 0.00, with z along the axis of Vzz. These counts move charge from anions to cations, so they compare only between sites with like neighbours, and to about 0.03 electron. A positive imbalance makes Vzz more positive, but uneven p orbitals, which aren't counted, often outweigh it.", "At Ba and Ge, a coarser mesh of k-points may change the gradient by up to a quarter, or by 0.04 × 10²¹ V/m² where it is small."]}, "run_times": {"this_property": ["r²SCAN single point with electric field gradients, 2 runs (5 atoms): 19 s (1,944 k-points) and 35 s (4,000 k-points) on 4 vCPUs (AMD EPYC).", "r²SCAN single point (5 atoms, 864 k-points): 15 s on 4 vCPUs (AMD EPYC).", "Together these used 4.6 vCPU-minutes."]}}